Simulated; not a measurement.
{"formula": "Cs2KI3", "space_group": "P-3m1", "property": "refractive index and optical absorption", "method": {"name": "r²SCAN with spin–orbit coupling, by independent particles, with the shift that would give HSE06's gap without the coupling, and without excitons, local fields or phonons", "program": "dft", "known_error": "In our tests it missed 15 measured gaps of compounds of Tl, Pb or Bi by 0.4 eV on average, mostly too low, and eight refractive indices were 4% too high."}, "notes": ["Each transition is smeared by 0.1 eV, which limits how well an onset is placed.", "The onsets rest on HSE06's gap, which is too narrow in such halides, and leave out excitons, which lower a real edge and so take back part of that error. In our tests on five, that gap lay from 1.5 eV under the measured edge of absorption to 0.3 above it.", "The remaining notes are on the crystal's structure and ground state.", "The gap of a halide in r²SCAN+rVV10 is typically 25 to 35% too narrow, by our tests.", "With spin–orbit coupling a gap in r²SCAN+rVV10 is usually too narrow, so it needn't be nearer the real one than the gap without."], "structure": {"cell": {"a": 5.234, "c": 13.061}, "sites": [["Cs", "2d", "1/3", "2/3", 0.322], ["K", "1a", 0, 0, 0], ["I", "1b", 0, 0, 0.5], ["I", "2d", "1/3", "2/3", 0.8563]], "relaxed_in": "r²SCAN+rVV10", "starting_structure": "a calculated one from the Open Quantum Materials Database"}, "values": {"refractive_index_at_long_wavelengths": 1.71, "electronic_permittivity": 2.93, "refractive_index_at_589_nm": 1.75, "birefringence_at_long_wavelengths": 0.006, "birefringence_at_589_nm": 0.006, "abbe_number": 26, "onset_of_direct_absorption_at_1_per_μm_eV": 4.66, "onset_above_band_gap_eV": 0.03, "onset_of_direct_absorption_at_10_per_μm_eV": 5.24, "direct_absorption_at_589_nm_per_μm": 0, "efficiency_of_an_ideal_solar_cell_0.5_μm_thick_by_direct_absorption_percent": 0.0}, "ground_state": {"method": "r²SCAN+rVV10", "program": "dft", "energy_above_hull_meV_per_atom": 34, "magnetic_order": "none"}, "notes_on_the_results": {"notes": ["Every transition is moved up by 0.40 eV, which without the coupling would make the least direct gap 4.93 eV, as in HSE06. The coupling narrows r²SCAN's least direct gap by 0.30 eV, to 4.22 eV, which the shift makes 4.63 eV. It narrows r²SCAN's band gap by 0.30 eV, and the same change turns the 4.93 eV in HSE06 into 4.63 eV.", "The polarisations' onsets lie close together: their spread, from where one reaches 1 per μm to where all do, is 0.02 eV.", "Up to 12 eV, the mean ε₂, smoothed by 0.1 eV, has a peak of 4.5 at 8.2 eV.", "Without the coupling, by the same functional and shift, absorption would reach 1 per μm at 4.95 eV, which is 0.02 eV above its band gap of 4.93 eV; the index at 589 nm would be 1.75; the Abbe number would be 26.9; a film's efficiency would be 0.0%."]}, "run_times": {"this_property": ["r²SCAN single point, 2 runs (6 atoms): 7 s (36 k-points) and 7 s (144 k-points) on 4 vCPUs.", "r²SCAN single point with band energies, 2 runs (6 atoms, 36 k-points): 5 s (bands at 3 k-points) and 10 s (bands at 51 k-points) on 4 vCPUs (AMD EPYC).", "HSE06 single point with band energies (6 atoms, 36 k-points, bands at 4 k-points): 14 s on 16 vCPUs (AMD EPYC).", "r²SCAN+SOC single point with band energies (6 atoms, 36 k-points, with a search for the band edges over many further k-points): 5 s on 16 vCPUs (AMD EPYC).", "r²SCAN+SOC single point with independent-particle optics (6 atoms, 81 k-points, 5,184-point k-mesh for the optics, 180 bands): 18 min on 16 vCPUs (Intel Xeon).", "r²SCAN single point with independent-particle optics (6 atoms, 81 k-points, 5,184-point k-mesh for the optics, 90 bands): 40 s on 16 vCPUs (AMD EPYC).", "r²SCAN single point with independent-particle optics (6 atoms, 81 k-points, 90 bands, k·p interpolation between the k-points): 44 s on 4 vCPUs (Intel Xeon).", "Together these used 5.0 vCPU-hours."]}}